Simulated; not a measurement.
{"formula": "DyCdInCl6", "space_group": "P-31c", "property": "relaxed structure and formation energy", "method": {"name": "r²SCAN+rVV10", "program": "our DFT code"}, "notes": ["A learned potential took the relaxation's first steps, and DFT finished it. No distortion of lower symmetry was looked for, except any that an order of spins or orbitals brings, so the crystal may be unstable against one.", "The hull is built from a list of measured and predicted phases of these elements, in the same method. Most of those were relaxed by a learned potential and then loosely by DFT, which in a few left the potential's cell as it was.", "Through its 6 Cl, Dy shares edges with 3 Cd, and corners with 6 In. Through its 6 Cl, Cd shares edges with 3 Dy, and corners with 6 In. Through its 6 Cl, In shares corners with 6 Dy and 6 Cd.", "Our list of phases has no other structure of this formula, so none was compared.", "Dy is calculated as trivalent, with its 4f electrons held in the core, so their moment and levels are left out. Its PAW file is pslibrary's, regenerated with an added f projector that was set by agreement with VASP.", "Holding 4f in the core leaves false steps in formation energy from one lanthanide to the next. The energy above the hull mostly cancels these steps. A frozen 4f shell overstates the lanthanides' contraction. In our r²SCAN tests against measured cells, insulators' volumes were typically 2% too large with Pr or Nd and 1 to 2% too small with Dy to Tm, against 0.5% too large with Y, La or Lu.", "The gap in r²SCAN+rVV10 is usually too narrow, but the 4f levels that are left out, above all Pr's and Tb's, can really lie inside a wide gap, and make the real one narrower still."], "values": {"formation_energy_eV_per_atom": -1.877, "energy_above_hull_meV_per_atom": 40, "band_gap_eV": 3.13, "gap_is_direct": true, "least_direct_gap_eV": 3.13, "density_g_per_cm3": 3.71, "volume_Å3_per_atom": 29.92, "magnetic_order_without_4f_moments": "none", "dimensions_of_bonding": 3, "is_polar": false, "nearest_neighbours_Å": {"Cd–Cl": 2.63, "Dy–Cl": 2.64, "In–Cl": 3.13}, "neighbours": {"Dy": "6 Cl at 2.64 Å [DyCl₆ octahedron, angles 83 to 98°]", "Cd": "6 Cl at 2.63 Å [CdCl₆ octahedron, angles 83 to 98°]", "In": "6 Cl at 3.13 Å [InCl₆ octahedron]", "Cl": "1 Cd at 2.63 Å, 1 Dy at 2.64 Å and 1 In at 3.13 Å"}, "shortest_distances_of_other_pairs_Å": {"Dy–Cd": 3.96}, "lowest_mixture_of_other_formulas": [{"formula": "Dy2InCl7", "space_group": "Pnma", "share_of_atoms": 0.37, "formation_energy_eV_per_atom": -2.383, "structure_is_by_analogy": true}, {"formula": "CdCl2", "space_group": "R-3m", "share_of_atoms": 0.333, "formation_energy_eV_per_atom": -1.429, "structure_is_from": "the Materials Project"}, {"formula": "DyIn2Cl5", "space_group": "Pnma", "share_of_atoms": 0.296, "formation_energy_eV_per_atom": -1.881, "structure_is_by_analogy": true}], "energy_above_that_mixture_meV_per_atom": 40}, "structure": {"cell": {"a": 6.857, "c": 13.228}, "sites": [["Dy", "2c", "1/3", "2/3", 0.25], ["Cd", "2d", "2/3", "1/3", 0.25], ["In", "2b", 0, 0, 0], ["Cl", "12i", -0.0007, 0.3745, 0.1353]], "relaxed_in": "r²SCAN+rVV10", "before_relaxation": {"source": "a calculated one from the Alexandria database", "space_group": "P-31c", "cell": {"a": 6.947, "c": 13.912}, "sites": [["Dy", "2c", "1/3", "2/3", 0.25], ["Cd", "2d", "2/3", "1/3", 0.25], ["In", "2b", 0, 0, 0], ["Cl", "12i", 0.0015, 0.3725, 0.141]]}}, "notes_on_the_results": {"notes": ["The formation energy is relative to hcp Dy (taken without spin, though weak 5d moments would lower that metal by about 20 meV per atom in r²SCAN with 4f frozen), hcp Cd, fcc In and Cl₂ molecules.", "No moments survive from a start with parallel spins.", "The band gap is direct, at Γ."], "on_the_method": {"known_error": "On compounds with a large volume per atom in our tests, it missed measured formation enthalpies by 0.06 eV per atom and volumes by 1.7% on average. Its competing phases and elements may have used any of our builds. Put on one zero, their energies agreed within 0.13 meV per atom in nine of ten, but about one magnetic run in fifty ended in another state."}}, "run_times": {"relaxation_and_ground_state": ["The learned potential PET-OMat, first guess at the structure, which DFT may not use (18 atoms): 12 s on 4 vCPUs (Intel Xeon).", "Our DFT code, r²SCAN+rVV10 single point (18 atoms, 32 k-points, spin-polarised): 55 s on 4 vCPUs (Intel Xeon).", "Our DFT code, r²SCAN+rVV10 relaxation, 2 runs (18 atoms): 13 s (75 k-points, 2 steps) and 27 s (32 k-points, 7 steps) on 16 vCPUs (Intel Xeon).", "Our DFT code, r²SCAN+rVV10 single point with band energies (18 atoms, 32 k-points, bands at 24 k-points): 9 s on 16 vCPUs (Intel Xeon).", "Our DFT code, r²SCAN+rVV10 single point with band energies (18 atoms, 32 k-points, bands at 9 k-points): 14 s on 4 vCPUs (Intel Xeon).", "Together these used 18 vCPU-minutes."]}}